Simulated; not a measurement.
{"formula": "PdPt2B", "space_group": "Cmcm", "property": "electric field gradients and quadrupole couplings", "method": {"name": "r²SCAN", "program": "our DFT code", "known_error": "These runs use's own PAW data, which differ from the ground state's."}, "notes": ["The gradients are for atoms at rest. Vzz is the tensor's principal value of largest size. A coupling is the size of eQVzz/h, for the isotope's tabulated quadrupole moment Q (Stone, IAEA, INDC(NDS)-0833, 2021).", "Spin–orbit coupling is left out, which can move the gradients at and beside Pt. In our tests it moved some heavy elements' by next to nothing, and Bi's in Bi₂Se₃ by over half.", "We haven't compared a gradient at Pt with measurement, so the known error doesn't cover it."], "caution": "Some of these results are doubtful; see the notes after them.", "structure": {"cell": {"a": 3.36, "b": 11.625, "c": 5.477}, "sites": [["Pd", "4c", 0, 0.002, 0.25], ["Pt", "8f", 0, 0.3452, -0.0016], ["B", "4c", 0, 0.8069, 0.25]], "relaxed_in": "r²SCAN", "starting_structure": "a guess, made by putting other elements into another crystal's structure, and relaxing or resizing it with learned potentials"}, "values": {"sites": {"Pd": {"Vzz_1e21_V_per_m2": 3.29, "asymmetry": 0.44, "isotope": "105Pd", "quadrupole_coupling_size_MHz": 52.5, "highest_NQR_line_MHz": 15.2}, "Pt": {"Vzz_1e21_V_per_m2": 8.37, "asymmetry": 0.54, "Vzz_axis": "along a"}, "B": {"Vzz_1e21_V_per_m2": -0.16, "asymmetry": 0.37, "isotope": "11B", "quadrupole_coupling_size_MHz": 0.162, "highest_NQR_line_MHz": 0.083}}}, "ground_state": {"method": "r²SCAN", "program": "our DFT code", "energy_above_hull_meV_per_atom": 6, "magnetic_order": "none"}, "notes_on_the_results": {"notes": ["By Löwdin's projections in our DFT code, Pt's d orbitals hold 8.87 electrons, and dxy + dx²−y² − (dxz + dyz)/2 − dz² is −0.01, with z along the axis of Vzz. These counts move charge from anions to cations, so they compare only between sites with like neighbours, and to about 0.03 electron. A positive imbalance makes Vzz more positive, but uneven p orbitals, which aren't counted, often outweigh it.", "The gradient at Pd and Pt is what is left of large parts that cancel. In our repeats of gradients over 0.3 × 10²¹ V/m² that passed our other checks, our DFT code's and VASP's sizes differed by over a quarter at 3 of 36 sites of Pd.", "At Pd and B, a coarser mesh of k-points may change the gradient by up to a quarter, or by 0.04 × 10²¹ V/m² where it is small.", "The remaining notes are on the crystal's structure and ground state.", "Learned potentials relaxed some other structures of this formula and put them higher, and DFT didn't calculate them, so one may still be lower."]}, "run_times": {"this_property": ["Our DFT code, r²SCAN single point with electric field gradients (8 atoms, 3,840 k-points): 1.7 min on 4 vCPUs (Intel Xeon).", "Our DFT code, r²SCAN single point with electric field gradients on a coarser k-mesh as a check (8 atoms, 1,764 k-points): 76 s on 4 vCPUs (Intel Xeon).", "Our DFT code, r²SCAN single point (8 atoms, 900 k-points): 29 s on 4 vCPUs (AMD EPYC).", "Together these used 14 vCPU-minutes."]}}